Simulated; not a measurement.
{"formula": "ZnBeTe2", "space_group": "I-42d", "property": "Raman spectrum", "method": {"name": "harmonic modes at Γ, from force constants by displacements in r²SCAN+rVV10, and Born charges and Raman tensors by perturbation theory in r²SCAN, with Placzek's formula for a powder's areas at 532 nm and 300 K, off resonance", "program": "The DFT code, with our own scripts for the modes, their symmetries and their areas", "known_error": "In our tests on 40 insulators, half of 110 measured Raman lines were met within 1.4%, and nine in ten within 7%; the line of largest area was the one that is measured strongest in 8 of 10 crystals (whose spectra we took from memory), and no efficiency was set against a measured one."}, "notes": ["Strongest means of largest area. Widths aren't calculated, and a narrow line may stand taller.", "Only a few kinds of bond are examined in naming a mode's motion, so it may also stretch others.", "Polar modes are given at their transverse frequencies, with only the Raman area that is scattered within about 15 cm⁻¹ of those. Their longitudinal and oblique waves scatter at other frequencies, and are left out of the lines, the total and the shares.", "Stability away from Γ wasn't calculated.", "The values leave out spin–orbit coupling.", "The remaining notes are on the crystal's structure and ground state.", "The gap in r²SCAN+rVV10 is typically 20 to 30% too narrow, by our tests.", "With spin–orbit coupling a gap in r²SCAN+rVV10 is usually too narrow, so it needn't be nearer the real one than the gap without."], "caution": "Some of these results are doubtful; see the notes after them.", "structure": {"cell": {"a": 5.872, "c": 11.636}, "sites": [["Zn", "4a", 0, 0, 0], ["Be", "4b", 0, 0, 0.5], ["Te", "8d", 0.276, 0.25, 0.125]], "relaxed_in": "r²SCAN+rVV10", "starting_structure": "a calculated one from the Alexandria database"}, "values": {"lines_allowed_by_symmetry": 13, "strongest_line_cm-1": 96, "strongest_line_percent_of_area": 32, "strongest_line_efficiency_1e-9_per_cm_per_sr": 490, "total_efficiency_1e-9_per_cm_per_sr": 1500, "lines": [{"frequency_cm-1": 69, "symmetry": "E", "area_percent_of_strongest": 9, "kinetic_energy_and_motion": "Te 62%, Zn 37%"}, {"frequency_cm-1": 94, "symmetry": "B1", "area_percent_of_strongest": "<1", "kinetic_energy_and_motion": "Te 55%, Zn 43%"}, {"frequency_cm-1": 96, "symmetry": "B2", "area_percent_of_strongest": 100, "kinetic_energy_and_motion": "Te 65%, Zn 31%"}, {"frequency_cm-1": 104, "symmetry": "E", "area_percent_of_strongest": 17, "kinetic_energy_and_motion": "Te 87%"}, {"frequency_cm-1": 137, "symmetry": "A1", "area_percent_of_strongest": 92, "kinetic_energy_and_motion": "Te 100%"}, {"frequency_cm-1": 182, "symmetry": "E", "area_percent_of_strongest": 1, "kinetic_energy_and_motion": "Zn 73%, Te 27%"}, {"frequency_cm-1": 185, "symmetry": "B2", "area_percent_of_strongest": 6, "kinetic_energy_and_motion": "Te 51%, Zn 49%"}, {"frequency_cm-1": 185, "symmetry": "E", "area_percent_of_strongest": 4, "kinetic_energy_and_motion": "Zn 60%, Te 40%"}, {"frequency_cm-1": 189, "symmetry": "B1", "area_percent_of_strongest": 1, "kinetic_energy_and_motion": "Zn 56%, Te 44%"}, {"frequency_cm-1": 417, "symmetry": "E", "area_percent_of_strongest": "<1", "kinetic_energy_and_motion": "Be 96%; stretches Be–Te"}, {"frequency_cm-1": 431, "symmetry": "B2", "area_percent_of_strongest": 26, "kinetic_energy_and_motion": "Be 94%; stretches Be–Te"}, {"frequency_cm-1": 446, "symmetry": "E", "area_percent_of_strongest": 51, "kinetic_energy_and_motion": "Be 97%; stretches Be–Te"}, {"frequency_cm-1": 473, "symmetry": "B1", "area_percent_of_strongest": 3, "kinetic_energy_and_motion": "Be 98%; stretches Be–Te"}], "optical_modes_by_where_symmetry_allows_them": {"Raman": "A1 + 3B1", "Raman and infrared": "3B2 + 6E", "neither Raman nor infrared": "2A2"}, "mean_electronic_permittivity": 7.39}, "ground_state": {"method": "r²SCAN+rVV10", "program": "dft", "energy_above_hull_meV_per_atom": 6, "magnetic_order": "none"}, "notes_on_the_results": {"notes": ["The line at 137 cm⁻¹ is 92% as strong as the strongest, so a small error could make them change places.", "In the vibration at 96 cm⁻¹, with the largest move of an atom taken as 0.1 Å, the first-order changes of length include −0.03 to +0.03 Å for Zn–Te (2.63 Å long).", "With a least direct gap of only 2.41 eV in r²SCAN+rVV10, the Raman strengths are rough, and in our test a gap of 1.2 eV gave ZnO the wrong strongest line. They grow fast as a gap narrows, so any error in the gap shows in them, and a laser of 2.33 eV that is near the real gap, or above it, gives other strengths, by resonance."]}, "run_times": {"this_property": ["r²SCAN+rVV10 finite-difference Γ-point phonons with their ground state (8 atoms, 75 k-points): 35 s on 16 vCPUs (AMD EPYC).", "r²SCAN DFPT permittivity and Born charges with their ground state (8 atoms, 75 k-points, 7×7×7 k-mesh for the density and further k-points of its own for the field's response): 83 s on 4 vCPUs (AMD EPYC).", "r²SCAN DFPT Raman tensors and χ⁽²⁾ with their ground state (8 atoms, 4×4×4 k-mesh, 7×7×7 k-mesh for the density and further k-points of its own for the field's response): 66 s on 16 vCPUs (AMD EPYC).", "Together these used 32 vCPU-minutes."]}}